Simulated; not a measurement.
{"formula": "Ca4RhN", "space_group": "C2/c", "property": "optical response and colour of a metal", "method": {"name": "r²SCAN", "program": "dft", "known_error": "In our tests on 21 metals, its reflectance near 633 nm missed the measured one by 4 percentage points in the median, but by 19 to 28 in copper, TiN and AuAl₂, and in an earlier test by 38 in VN."}, "notes": ["The spectrum is that of independent particles, without local fields or spin–orbit coupling. The free electrons' damping isn't calculated, but taken as 0.1 eV. The transitions between bands are smeared by 0.1 eV, and their lifetimes, which would smooth peaks and dips, are left out.", "A reflectance is a flat surface's at normal incidence, and the colour is that of its mirror reflection in daylight. They and ε are means over polarisations. The film is free-standing and has that mean ε, and the sunlight is AM1.5G. The sphere is far smaller than the wavelength, and a value for a range is a mean over photon energy. The dip is the lowest clear local minimum from 390 to 750 nm, and its place is only rough.", "The lowest plasmon is taken as the first energy at which ε₁ rises through zero with an ε₂ under 2, or under 5 if that zero is sharp. The strongest peak of energy loss can lie far higher. Over 8 eV ε₁ often grazes zero, so the plasmon can be many eV wide, and another zero could have counted. Its energy hasn't been tested against measurement."], "structure": {"cell": {"a": 8.322, "b": 13.917, "c": 6.259, "beta": 126.74}, "sites": [["Ca", "8f", 0.1451, 0.1966, 0.1502], ["Ca", "8f", 0.2404, 0.035, 0.7155], ["Rh", "4e", 0, 0.6365, 0.25], ["N", "4e", 0, 0.0721, 0.25]], "relaxed_in": "r²SCAN", "starting_structure": "a calculated one from the Alexandria database"}, "values": {"unscreened_plasma_energy_of_free_electrons_eV": 2.49, "least_unscreened_plasma_energy_over_polarisations_eV": 1.92, "polarisation_of_plasmon_and_onset": "in the direction in which the crystal conducts best", "lowest_plasmon_eV": 9.9, "interband_onset_eV": null, "reflectance_percent": {"450 nm": 32, "550 nm": 34, "633 nm": 42, "650 nm": 42}, "permittivity_at_633_nm": {"ε1": -0.24, "ε2": 9.4}, "dip_in_reflectance": {"wavelength_nm": 390, "reflectance_percent": 30}, "interband_ε2": {"0.5 eV": 42, "0.75 eV": 16, "1 eV": 9.9, "1.25 eV": 8.6, "1.5 eV": 8.8, "2 eV": 8.8, "3 eV": 6.2, "5 eV": 3.7}, "plasmonic_quality_−ε1/ε2_at_633_nm": 0.03, "colour_CIELAB": {"L*": 66, "a*": 7, "b*": 4, "C*": 8}, "sunlight_absorbed_by_an_opaque_piece_percent": 57, "daylight_through_a_10_nm_film_percent": 51, "width_of_hyperbolic_range_eV": 0.0, "absorption_of_a_small_sphere_in_water_um2_per_um3": {"400 to 700 nm": 26, "700 to 1350 nm": 12}, "mean_interband_ε2_from_800_to_2500_nm": 14}, "ground_state": {"method": "r²SCAN", "program": "dft", "energy_above_hull_meV_per_atom": 102, "magnetic_order": "none"}, "notes_on_the_results": {"notes": ["The free electrons' plasma energy is 2.49 eV (3.1 at 7° from c, 2.4 nearly perpendicular to the bc plane and 1.9 along b). The plasmon is given for light polarised in the direction in which the crystal conducts best. That polarisation's ε₁ first rises through zero at 1.48 eV, but with an ε₂ of 7.3 that is too damped to count as a plasmon. The lowest zero that is sharp, or has little loss, is the plasmon at 9.90 eV.", "Up to 8 eV, the mean ε₂ of the transitions between bands has a local peak of 11 at 1.8 eV. For light polarised in the direction in which the crystal conducts best, the ε₂ of the transitions between bands is already over 1 at 0.3 eV, the lowest energy that is looked at, so no onset is given. A clear window, in which it stays under 1 just above the plasmon, is looked for only where the plasmon lies under 5 eV.", "At 633 nm, by axis, ε is −2.8 + 9.2i perpendicular to the ab plane, −0.62 + 9.6i along b and 2.7 + 9.3i along a. Depending on the polarisation, the reflectance runs from 38 to 45%, a contrast of 7 points.", "Between 0.5 and 5 eV, a small sphere of it in water absorbs with its most prominent peak at 1.33 eV, where its cross-section for each volume is 14 μm² per μm³ and ε is −3.0 + 5.9i for the polarisation that absorbs most. By 5 eV that cross-section has risen further, to 87. The sphere's plasmon needs ε₁ near −3.5 and a small ε₂.", "From 3.65 eV to 5.19 eV, ε₁ is negative for one polarisation and positive for another, and that is the widest of several such stretches. But to count as hyperbolic it has to be larger in size than ε₂ in both, and no such range is 0.05 eV wide. Within that stretch it comes nearest at 4.43 eV, where ε is −1.1 + 4.7i nearly perpendicular to the bc plane and 0.82 + 3.7i at 7° from c."]}, "run_times": {"this_property": ["r²SCAN single point with independent-particle optics (12 atoms, 224 k-points, 195 bands, k·p interpolation between the k-points): 94 s on 16 vCPUs (AMD EPYC)."]}}